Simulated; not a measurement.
{"material": "amorphous SiO₂/largely crystalline HfO₂ with an oxide layer of 75% Mo and 25% Dy", "family": "dipole layers between amorphous silica and largely crystalline hafnia", "design": {"dopant": "Mo", "codopant": "Dy", "share": 25}, "added_cations_1e14_per_cm2": {"Dy": 1.81, "Mo": 5.44}, "method": "Learned potentials made this structure. NEP89 quenched the two films, and PET-MAD relaxed them, and then, with every mass set to 25 u, melted the middle of the stack at 5000 K, held it at 3200 K for 4.5 ps, cooled it to 1400 K in 9 ps and then to 100 K, and relaxed it. r²SCAN in our DFT code at 500 eV (PAW, Γ point, dipole correction) then relaxed it for up to 12 steps, towards 0.12 eV/Å. Atoms tagged 0 stayed where the potentials put them, and those tagged 2 moved as one body. The undoped stacks' and crystalline oxides' values were calculated beforehand in our DFT code, with the same PAW files. A threshold shift is the vacuum step of a blank, which is the same stack with a layer of HfO₂, less this stack's. The learned potential is poor for open 4f shells, so it melted Y in place of Dy, and only the DFT relaxation tells the two apart. There Dy is trivalent, with its 4f electrons held in the core, so their levels are left out of the gap.", "check_against_measurements": "This method missed its check: for six elements, differences between mean shifts were 0.32 V off, where 0.25 was allowed and predicting no change gives 0.44. That supports a large change's direction, and not its size. The other quantities are unchecked. Measured with Dy alone, in other stacks: about −0.25 V from a 1 nm cap, of which an unknown share reached the interface (Van Elshocht et al., Journal of Vacuum Science and Technology B 27, 209, 2009). No measured shift was compared for Mo.", "limits": "There is no silicon channel, gate metal or fixed charge, and the layer was put at the interface by hand. The potentials have no explicit long-range electrostatics. PET-MAD's energies favour large dipoles more than r²SCAN's do, so it probably exaggerates differences between layers. The slab's free faces can set its gap. The melt's height is fixed by an assumed volume for each oxide, which the added thickness mostly repeats.", "note": "This is one small glass. Its step scatters from glass to glass by 0.6 to 1.2 V, depending on the layer, so only the mean of many is a prediction. A state's shares are as our DFT code divides it among the atoms, and another division would give other shares.", "caution": "Some of these results are doubtful; see the notes after them.", "zero_of_the_shifts": "The blank only adds HfO₂ to HfO₂, which should shift nothing, yet its vacuum step lies 0.26 ± 0.05 V from that of the stack with no layer, for an unknown cause. So the zero of these shifts is unsure by about that much, and those from the blank were mostly more negative than the measured ones. This layer's mean shift is negative from the blank and positive from the stack with no layer, so the calculation doesn't show which way it moves a threshold.", "threshold_shift_of_all_cells_V": {"mean": -0.153, "standard_error": 0.077, "cells": 123, "mean_from_the_stack_with_no_layer": 0.105}, "r2SCAN": {"vacuum_step_hafnia_less_silica_eV": -2.425, "slab_gap_eV": 0.696, "highest_filled_state_shares": {"O": 0.94, "Si": 0.03, "Hf": 0.0, "Mo": 0.0, "Dy": 0.03}, "lowest_empty_state_shares": {"O": 0.35, "Si": 0.0, "Hf": 0.05, "Mo": 0.6, "Dy": 0.0}, "threshold_shift_V": 0.837, "largest_force_left_eV_per_angstrom": 0.597, "dopants": {"Dy": {"effective_coordination_number": 4.93, "oxygen_bond_angstrom": 2.242, "share_of_its_oxygens_on_Si": 0.36, "share_of_its_oxygens_on_Hf": 0.09}, "Mo": {"effective_coordination_number": 4.06, "oxygen_bond_angstrom": 1.792, "share_of_its_oxygens_on_Si": 0.19, "share_of_its_oxygens_on_Hf": 0.44}}, "Si_O_Si_bridges": 45, "oxygens_on_one_Si": 7, "O_O_bonds": 0}, "structure_from_the_learned_potentials": {"cell_angstrom": [10.5, 10.5, 30.0], "elements": "O Si O O Si O O O O O O O Si Si O O Si Si O O Si O O O O O O Si Si O Si Si O Si Si Si O Si O O O Si Si O O O O O Si Si O O Si Si O O O O O O Si O O O O Si O O O O Si O O O O Hf O O Hf O O O O O O O Hf O O O O O O Hf O O O O Hf O O O Hf Hf O O Hf Hf O O O O O O O O Hf O Hf O Hf Hf O Hf O Hf O Hf O Hf Hf O Hf O O Hf O Hf Hf O O Hf O Hf O O O O O O Mo O O O O O O Mo Dy O Mo O O O O Mo O O Mo Mo O Dy O", "tags": "11101010001001110000010010011111101100010101111100010010000101001011001012222211221111222121212211221211112221111112122212222121211121212221121111111111111111111111111111111", "positions_angstrom": [[4.294, 9.874, 9.865], [3.432, 6.4, 11.048], [10.302, 1.872, 10.808], [10.174, 3.996, 5.067], [7.439, 1.674, 13.456], [6.128, 1.006, 5.545], [5.826, 1.395, 10.14], [4.032, 7.667, 8.168], [0.287, 7.834, 7.383], [8.171, 8.088, 7.732], [6.203, 0.688, 13.346], [9.475, 1.37, 5.458], [5.433, 10.312, 6.439], [3.084, 3.695, 9.282], [9.891, 8.649, 9.698], [8.791, 0.032, 11.812], [9.619, 8.668, 8.132], [2.504, 10.096, 6.7], [2.319, 4.42, 5.445], [2.261, 8.677, 5.898], [0.765, 8.012, 5.838], [6.85, 6.994, 9.8], [1.303, 0.606, 6.328], [10.314, 9.224, 5.227], [8.202, 7.908, 11.638], [5.412, 8.695, 6.121], [7.575, 3.194, 5.369], [0.799, 5.704, 12.221], [5.219, 10.009, 12.826], [3.571, 2.203, 9.83], [6.587, 7.276, 11.479], [8.753, 1.373, 10.943], [9.748, 4.156, 9.732], [4.936, 7.294, 6.864], [4.332, 0.889, 10.463], [0.394, 3.325, 10.472], [6.409, 2.52, 7.671], [6.594, 1.3, 8.732], [6.242, 6.45, 7.311], [1.509, 3.348, 9.314], [8.523, 5.543, 8.291], [9.709, 7.983, 11.163], [10.264, 0.127, 6.112], [8.102, 1.299, 9.439], [0.777, 4.11, 11.832], [2.747, 7.703, 10.263], [7.033, 6.034, 12.551], [5.964, 8.813, 12.078], [9.132, 2.937, 5.775], [0.816, 5.0, 5.699], [6.099, 10.469, 7.922], [3.391, 4.951, 10.25], [6.217, 2.586, 6.046], [9.75, 4.507, 8.164], [2.35, 6.187, 12.292], [9.269, 3.171, 7.379], [0.504, 5.069, 7.297], [4.152, 6.164, 5.987], [0.719, 6.55, 5.135], [4.934, 6.706, 11.421], [3.755, 4.588, 6.218], [9.568, 8.792, 14.724], [2.544, 9.824, 8.293], [3.454, 4.271, 7.782], [10.457, 6.522, 11.101], [7.463, 6.754, 8.304], [4.52, 4.084, 17.21], [7.996, 2.415, 12.07], [3.888, 0.28, 6.298], [4.923, 3.544, 5.719], [3.377, 8.739, 9.19], [9.679, 10.195, 7.575], [2.0, 8.623, 15.513], [2.81, 2.462, 22.913], [0.084, 2.454, 23.108], [4.214, 7.704, 23.403], [2.842, 0.705, 24.864], [8.094, 0.706, 24.865], [0.077, 4.175, 19.675], [0.035, 4.088, 17.508], [0.078, 5.95, 23.112], [8.088, 4.205, 24.879], [1.452, 4.225, 21.164], [9.621, 3.091, 15.113], [5.778, 1.762, 16.42], [10.151, 1.115, 17.357], [9.461, 4.201, 23.404], [2.838, 4.202, 24.874], [0.403, 0.699, 24.923], [9.536, 6.056, 19.485], [2.801, 5.948, 22.916], [6.941, 3.04, 14.298], [8.051, 5.948, 22.918], [2.848, 5.873, 20.699], [8.06, 2.464, 22.918], [0.084, 9.449, 23.104], [6.41, 9.651, 19.181], [4.49, 6.0, 19.291], [1.551, 2.453, 24.496], [8.09, 7.702, 24.869], [4.028, 4.18, 21.151], [5.649, 7.708, 24.933], [5.164, 7.972, 19.072], [10.464, 0.815, 19.536], [3.417, 0.257, 16.55], [9.201, 4.22, 21.301], [4.214, 4.205, 23.403], [6.802, 2.456, 24.5], [5.33, 9.453, 23.111], [6.732, 7.341, 17.596], [1.415, 0.713, 21.036], [9.192, 7.81, 21.249], [1.063, 9.509, 19.307], [1.939, 5.196, 18.94], [8.827, 5.994, 15.931], [0.399, 7.702, 24.928], [2.461, 4.428, 17.153], [5.654, 0.705, 24.926], [9.466, 7.7, 23.4], [5.647, 4.205, 24.932], [7.749, 9.445, 20.773], [4.22, 0.707, 23.4], [2.838, 7.702, 24.871], [6.798, 5.954, 24.503], [5.335, 2.457, 23.11], [7.794, 2.493, 20.798], [5.327, 5.956, 23.117], [2.547, 9.44, 20.793], [2.808, 9.452, 22.915], [5.23, 4.018, 19.332], [7.997, 5.986, 20.863], [9.168, 0.639, 21.164], [1.55, 9.449, 24.496], [1.354, 7.459, 20.528], [8.06, 9.452, 22.916], [2.552, 2.45, 20.823], [0.396, 4.2, 24.93], [9.471, 0.701, 23.398], [6.8, 9.454, 24.498], [3.922, 0.691, 21.293], [6.717, 7.525, 20.49], [1.546, 5.949, 24.5], [3.858, 7.727, 21.169], [5.221, 0.735, 19.708], [1.824, 2.706, 16.161], [9.236, 2.546, 19.439], [10.443, 5.826, 13.612], [1.219, 2.446, 19.253], [0.709, 0.416, 13.938], [6.434, 2.333, 19.257], [3.606, 9.244, 15.832], [4.486, 9.418, 14.202], [3.886, 9.58, 19.318], [2.035, 5.764, 15.965], [4.389, 8.197, 17.087], [6.646, 0.701, 21.166], [6.264, 5.2, 15.518], [10.391, 7.939, 19.4], [0.392, 7.075, 15.406], [4.092, 2.977, 14.659], [5.433, 3.217, 15.633], [8.587, 0.85, 14.223], [4.134, 0.484, 12.025], [0.099, 8.833, 12.253], [6.724, 4.388, 20.727], [7.292, 5.871, 16.825], [7.188, 4.692, 18.114], [9.152, 9.349, 19.24], [0.069, 2.606, 16.467], [9.828, 10.053, 13.494], [0.146, 7.532, 17.753], [8.268, 4.882, 13.617], [3.93, 2.402, 19.315]]}, "structure_after_r2SCAN": {"cell_angstrom": [10.5, 10.5, 30.0], "elements": "O Si O O Si O O O O O O O Si Si O O Si Si O O Si O O O O O O Si Si O Si Si O Si Si Si O Si O O O Si Si O O O O O Si Si O O Si Si O O O O O O Si O O O O Si O O O O Si O O O O Hf O O Hf O O O O O O O Hf O O O O O O Hf O O O O Hf O O O Hf Hf O O Hf Hf O O O O O O O O Hf O Hf O Hf Hf O Hf O Hf O Hf O Hf Hf O Hf O O Hf O Hf Hf O O Hf O Hf O O O O O O Mo O O O O O O Mo Dy O Mo O O O O Mo O O Mo Mo O Dy O", "tags": "11101010001001110000010010011111101100010101111100010010000101001011001012222211221111222121212211221211112221111112122212222121211121212221121111111111111111111111111111111", "positions_angstrom": [[4.307, 9.9, 9.839], [3.423, 6.444, 11.001], [10.431, 1.76, 10.634], [10.174, 3.996, 5.067], [7.62, 1.666, 13.29], [6.128, 1.006, 5.545], [5.851, 1.416, 10.148], [4.032, 7.667, 8.168], [0.287, 7.834, 7.383], [8.171, 8.088, 7.732], [6.381, 0.728, 13.076], [9.475, 1.37, 5.458], [5.433, 10.312, 6.439], [3.105, 3.716, 9.264], [9.884, 8.678, 9.714], [8.913, 0.008, 11.739], [9.619, 8.668, 8.132], [2.504, 10.096, 6.7], [2.319, 4.42, 5.445], [2.261, 8.677, 5.898], [0.765, 8.012, 5.838], [6.86, 7.02, 9.776], [1.303, 0.606, 6.328], [10.314, 9.224, 5.227], [8.304, 7.739, 11.683], [5.412, 8.695, 6.121], [7.575, 3.194, 5.369], [0.85, 5.628, 12.039], [5.382, 10.032, 12.663], [3.586, 2.243, 9.874], [6.604, 7.25, 11.415], [8.879, 1.318, 10.806], [9.755, 4.096, 9.73], [4.936, 7.294, 6.864], [4.348, 0.909, 10.445], [0.458, 3.247, 10.357], [6.409, 2.52, 7.671], [6.594, 1.3, 8.732], [6.242, 6.45, 7.311], [1.541, 3.331, 9.194], [8.523, 5.543, 8.291], [9.776, 7.914, 11.137], [10.264, 0.127, 6.112], [8.124, 1.246, 9.378], [0.876, 4.028, 11.708], [2.713, 7.746, 10.247], [6.926, 5.917, 12.372], [6.118, 8.839, 11.916], [9.132, 2.937, 5.775], [0.816, 5.0, 5.699], [6.099, 10.469, 7.922], [3.372, 4.985, 10.225], [6.217, 2.586, 6.046], [9.75, 4.507, 8.164], [2.351, 6.192, 12.249], [9.269, 3.171, 7.379], [0.504, 5.069, 7.297], [4.152, 6.164, 5.987], [0.719, 6.55, 5.135], [4.9, 6.818, 11.364], [3.755, 4.588, 6.218], [9.75, 9.084, 14.784], [2.544, 9.824, 8.293], [3.454, 4.271, 7.782], [10.562, 6.479, 10.904], [7.463, 6.754, 8.304], [4.773, 4.405, 16.664], [8.196, 2.433, 11.921], [3.888, 0.28, 6.298], [4.923, 3.544, 5.719], [3.386, 8.755, 9.175], [9.679, 10.195, 7.575], [2.073, 8.864, 14.777], [3.097, 2.798, 22.202], [0.372, 2.79, 22.397], [4.502, 8.039, 22.692], [3.13, 1.041, 24.153], [8.381, 1.042, 24.153], [0.377, 4.495, 18.962], [0.384, 4.33, 16.763], [0.365, 6.286, 22.401], [8.375, 4.54, 24.168], [1.72, 4.554, 20.475], [9.897, 3.207, 14.42], [5.72, 1.837, 16.232], [10.534, 1.36, 16.697], [9.748, 4.537, 22.692], [3.125, 4.538, 24.162], [0.691, 1.035, 24.212], [9.894, 6.395, 18.822], [3.089, 6.284, 22.205], [7.169, 3.009, 14.136], [8.339, 6.284, 22.207], [3.089, 6.217, 20.01], [8.348, 2.8, 22.206], [0.372, 9.784, 22.393], [6.678, 9.946, 18.487], [4.757, 6.306, 18.718], [1.839, 2.789, 23.784], [8.378, 8.037, 24.158], [4.273, 4.516, 20.521], [5.937, 8.044, 24.222], [5.362, 8.306, 18.483], [10.793, 1.147, 18.832], [3.346, 0.395, 16.152], [9.497, 4.544, 20.574], [4.501, 4.541, 22.692], [7.09, 2.792, 23.789], [5.618, 9.789, 22.4], [6.698, 7.763, 16.763], [1.707, 1.075, 20.364], [9.476, 8.121, 20.544], [1.354, 9.85, 18.653], [2.184, 5.553, 18.27], [9.082, 6.456, 15.728], [0.687, 8.038, 24.217], [2.688, 4.725, 16.5], [5.941, 1.041, 24.214], [9.753, 8.035, 22.689], [5.934, 4.54, 24.221], [8.039, 9.752, 20.038], [4.507, 1.042, 22.688], [3.126, 8.037, 24.159], [7.085, 6.29, 23.792], [5.622, 2.793, 22.399], [8.106, 2.807, 20.099], [5.615, 6.292, 22.406], [2.838, 9.823, 20.101], [3.096, 9.788, 22.204], [5.537, 4.398, 18.826], [8.251, 6.258, 20.116], [9.471, 0.948, 20.444], [1.838, 9.785, 23.784], [1.656, 7.83, 19.913], [8.348, 9.788, 22.205], [2.856, 2.788, 20.13], [0.684, 4.536, 24.218], [9.758, 1.037, 22.687], [7.088, 9.789, 23.786], [4.24, 1.056, 20.584], [7.019, 7.835, 19.796], [1.834, 6.284, 23.788], [4.168, 8.097, 20.448], [5.542, 1.108, 18.931], [2.158, 3.012, 15.407], [9.548, 2.868, 18.722], [10.4, 5.764, 13.353], [1.549, 2.781, 18.549], [0.819, 0.659, 13.674], [6.772, 2.755, 18.559], [3.591, 9.376, 15.459], [4.809, 9.448, 14.09], [4.176, 9.988, 18.655], [2.315, 6.074, 15.333], [4.153, 8.243, 16.745], [6.953, 1.037, 20.407], [6.715, 5.186, 15.146], [10.697, 8.241, 18.748], [0.566, 7.269, 14.803], [4.41, 3.094, 14.195], [5.623, 3.283, 15.32], [8.708, 0.878, 14.149], [4.187, 0.47, 12.004], [0.151, 8.679, 12.332], [6.966, 4.626, 20.314], [7.49, 6.248, 16.368], [7.461, 5.429, 17.985], [9.437, 9.609, 18.501], [0.426, 2.811, 15.74], [9.975, 10.154, 13.404], [0.578, 7.826, 17.136], [8.358, 4.719, 13.107], [4.251, 2.776, 18.666]]}, "notes_on_the_results": {"known_limit": "Where our DFT code holds a lanthanide's 4f shell in the core, it uses pslibrary's PAW files with an added f projector. That projector was set by agreement with VASP, so a repeat in VASP isn't wholly independent. "}, "run_times": ["melt and quench of 2 cells with the learned potential PET-MAD, 64 runs (173 atoms): 3,286 to 8,444 s each on 4 vCPUs (AMD EPYC, Intel Xeon).", "r²SCAN relaxation in our DFT code, 126 runs (173 atoms): 131 to 970 s each on 16 vCPUs (AMD EPYC, Intel Xeon).", "HSE06 single point in our DFT code, 4 runs (173 atoms): 811 to 1,374 s each on 16 vCPUs (AMD EPYC, Intel Xeon)."]}